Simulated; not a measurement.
{"formula": "Sr2Rh4PtSn3", "space_group": "P-4m2", "property": "relaxed structure and formation energy", "method": {"name": "r²SCAN", "program": "dft", "known_error": "On alloys and other crystals with few anions or none in our tests, it missed measured formation enthalpies by 0.05 eV per atom and volumes by 1.5% on average. Its competing phases and elements may have used any of our builds. Put on one zero, their energies agreed within 0.13 meV per atom in nine of ten, but about one magnetic run in fifty ended in another state."}, "notes": ["A learned potential took the relaxation's first steps, and DFT finished it. No distortion of lower symmetry was looked for, except any that an order of spins or orbitals brings, so the crystal may be unstable against one.", "The values with spin–orbit coupling rest on a further run, with no atom moved. All the others leave it out.", "The hull is built from a list of measured and predicted phases of these elements, in the same method. Most of those were relaxed by a learned potential and then loosely by DFT, which in a few left the potential's cell as it was.", "In our tests the cohesive energies of 22 transition metals missed by 0.4 eV per atom on average, and a compound carries its elements' errors in proportion.", "The states at the Fermi level are averaged over about 0.1 eV.", "A label such as Rh1 counts that element's sites, in the structure's order.", "The formation energy is relative to fcc Sr (ferromagnetic in r²SCAN, unlike the real metal; the moments lower that metal by about 8 meV per Sr atom), fcc Rh, fcc Pt and grey Sn.", "Our list of phases has no other structure of this formula, so none was compared.", "r²SCAN puts grey tin, the reference for Sn, about 0.1 eV per atom too far below white tin, the metal (against the real difference in Mehl et al., arXiv:2010.07168). So a metal's formation energy can be about 0.1 eV too high for each Sn atom, as our fit to measured intermetallics also finds, with a wide scatter. That changes its energy above the hull only where elemental Sn is a competing phase."], "values": {"formation_energy_eV_per_atom": -0.606, "energy_above_hull_meV_per_atom": 66, "cohesive_energy_eV_per_atom": 4.69, "band_gap_eV": 0.0, "states_at_fermi_level_per_eV_per_atom": 0.36, "unenhanced_sommerfeld_coefficient_mJ_per_K2_per_mol_of_atoms": 0.86, "density_g_per_cm3": 8.81, "volume_Å3_per_atom": 21.45, "magnetic_order": "none", "formation_energy_with_spin_orbit_eV_per_atom": -0.6, "band_gap_with_spin_orbit_eV": 0.0, "states_at_fermi_level_with_spin_orbit_per_eV_per_atom": 0.37, "dimensions_of_bonding": 3, "is_polar": false, "nearest_neighbours_Å": {"Rh–Sn": 2.62, "Rh–Pt": 2.63, "Sr–Rh": 3.4}, "neighbours": {"Sr": "8 Rh (4 at 3.40 and 4 at 3.52 Å), 6 Sn (4 at 3.43 and 2 at 3.48 Å) and 2 Pt at 3.48 Å [1 more Sn at 4.11 Å]", "Rh1 and Rh2": "4 Sn at 2.62 Å, 4 Rh at 3.15 Å and 4 Sr at 3.52 Å", "Rh3": "3 Sn at 2.63 Å, 2 Pt at 2.63 Å and 4 Sr at 3.40 Å", "Pt": "4 Rh at 2.63 Å, 4 Sn at 3.15 Å and 4 Sr at 3.48 Å [distorted cuboctahedron]", "Sn1": "4 Rh at 2.63 Å, 4 Pt at 3.15 Å and 4 Sr at 3.48 Å [distorted cuboctahedron]", "Sn2": "5 Rh (4 at 2.62 and 1 at 2.63 Å) and 4 Sr at 3.43 Å [1 more Sr at 4.11 Å]"}, "lowest_mixture_of_other_formulas": [{"formula": "SrRh3Sn2", "space_group": "P6/mmm", "share_of_atoms": 0.6, "formation_energy_eV_per_atom": -0.601, "structure_is_from": "Alexandria"}, {"formula": "SrRh2Sn2", "space_group": "P4/nmm", "share_of_atoms": 0.25, "formation_energy_eV_per_atom": -0.679, "structure_is_from": "OQMD"}, {"formula": "SrPt2", "space_group": "Fd-3m", "share_of_atoms": 0.15, "formation_energy_eV_per_atom": -0.946, "structure_is_from": "the Materials Project"}], "energy_above_that_mixture_meV_per_atom": 66}, "structure": {"cell": {"a": 4.454, "c": 10.811}, "sites": [["Sr", "2g", 0, 0.5, 0.2526], ["Rh", "1a", 0, 0, 0], ["Rh", "1b", 0.5, 0.5, 0], ["Rh", "2g", 0, 0.5, 0.6297], ["Pt", "1c", 0.5, 0.5, 0.5], ["Sn", "1d", 0, 0, 0.5], ["Sn", "2g", 0, 0.5, 0.8726]], "relaxed_in": "r²SCAN", "before_relaxation": {"source": "a calculated one from the Alexandria database", "space_group": "P-4m2", "cell": {"a": 4.475, "c": 10.948}, "sites": [["Sr", "2g", 0, 0.5, 0.2536], ["Rh", "1a", 0, 0, 0], ["Rh", "1b", 0.5, 0.5, 0], ["Rh", "2g", 0, 0.5, 0.6315], ["Pt", "1c", 0.5, 0.5, 0.5], ["Sn", "1d", 0, 0, 0.5], ["Sn", "2g", 0, 0.5, 0.8721]]}}, "notes_on_the_results": {"notes": ["No lower state came from starting with parallel or opposed spins."]}, "run_times": {"relaxation_and_ground_state": ["The learned potential PET-MAD, first guess at the structure, which DFT may not use (10 atoms): 12 s on 4 vCPUs (Intel Xeon).", "r²SCAN single point, 9 runs: from 17 s (10 atoms, 144 k-points, light settings) to 60 s (20 atoms, 72 k-points, spin-polarised, light settings) on 4 vCPUs (AMD EPYC), summing to 5.0 min.", "r²SCAN single point, 2 runs (20 atoms, 72 k-points, spin-polarised, light settings): 26 s each on 16 vCPUs (AMD EPYC).", "r²SCAN relaxation, 2 runs (10 atoms): 12 s (384 k-points, 4 steps) and 13 s (196 k-points, 5 steps) on 16 vCPUs (AMD EPYC).", "r²SCAN single point with band energies (10 atoms, 200 k-points, bands at 121 k-points): 14 s on 16 vCPUs (AMD EPYC).", "r²SCAN single point with density of states (10 atoms, 147 k-points, 1,176-point k-mesh for the density of states): 11 s on 16 vCPUs (AMD EPYC).", "r²SCAN+SOC single point with density of states (10 atoms, 147 k-points, 1,176-point k-mesh for the density of states): 38 s on 16 vCPUs (AMD EPYC).", "Together these used 58 vCPU-minutes."]}}